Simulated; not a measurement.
{"fragment": "CHCCHC", "formula": "C4H2", "face": "Ru(0001)", "about": "Part of a network of reactions for the thermal atomic layer deposition of Ru on itself. The slab was cut from the crystal at rev-vdW-DF2's lattice (a = 2.711, c = 4.276 Å), and is 6.4 Å thick, with its lowest 50% of atoms held. In rev-vdW-DF2's tests of this slab with Cl, CO and an adatom, a finer k-mesh than the energies' moved an energy of adsorption by up to 0.01 eV (0.5%), a wider cell (where the site was the same) by 0.01 eV (0.6%), and more held layers by 0.07 eV (3.3%), where the percentages are of those energies' mean size.", "method": "Plane-wave PAW DFT. rev-vdW-DF2 made the structures and vibrations, from starts that learned potentials proposed, and r²SCAN+rVV10, optB88-vdW and RPBE are single points on those structures. optB88-vdW is close kin to rev-vdW-DF2, so their agreement shows little, and RPBE has no dispersion, so it binds large fragments too weakly. A star marks what is adsorbed. Each fragment is alone in its cell on a clean face, where a film that grows is crowded and rough. Energies are electronic, with no zero-point energy unless they say so. The slab is Ru64, with its lowest 32 atoms held, in a cell of 1.02 nm² by 22.5 Å, with a dipole correction. Its k-mesh is 2×2 shifted for structures and 3×3 shifted for energies, which are extrapolated from a Gaussian smearing of 0.2 eV. Each energy had a search for lower electronic states. rev-vdW-DF2's also tested for a magnet, and the other methods have spin only where it found one. Free molecules and solids were relaxed in rev-vdW-DF2 too, in cells and meshes of their own, and each method has one cutoff for them and the slab. Atoms count as bonded within 1.22 times the sum of their covalent radii plus 0.1 Å, and hollows of different stacking aren't told apart. Wavenumbers are with the slab held still, so by the reduced mass the stretch of a bond to one of its atoms is too low, by up to about half where that atom is much the lighter.", "search": "The learned potential PET-MAD relaxed 56 starts, which were made by docking it at random sites. It then tried 32 changes to the lowest. Another learned potential relaxed 96 more starts. DFT relaxed 2 of the proposed structures.", "known_errors": ["Against 9 binding energies of H, O and small molecules on Ru, Rh and Ir, derived from measurements, the mean absolute error was 0.33 eV (29% of the mean size) in rev-vdW-DF2, 0.49 (43%) in r²SCAN+rVV10, 0.33 (29%) in optB88-vdW and 0.29 (25%) in RPBE. In rev-vdW-DF2, all of them were too strong. RPBE's error is mostly that of NH₃ and two alkanes, which it binds too weakly or not at all. In rev-vdW-DF2, 7 differences between them of over 0.2 eV (0.61 on average) were 25% off, and 100% had the right sign. So rev-vdW-DF2 missed our pass mark (0.2 eV and 25%, with differences under 50% off and 85% right in sign). Trends between faces are barely tested. No measured case had a halogen, a precursor or a large ligand, or was on Mo or a compound.", "A random 75 early fragments were searched again, about three times as hard and from another seed. In rev-vdW-DF2 that found a state over 0.1 eV lower (3% of a mean formation energy) in 6 of them, by at most 0.8 eV. The larger ones among them had had about 50 to 65 starts on PET-MAD, where later ones have 112."], "first_starts_that_became_something_else_on_PET-MAD": {"cyclo[CCHCCH]*": 2, "CCHCHC*": 2}, "formation_energy_eV": {"reaction": "4 CH4(g) → CHCCHC* + 7 H2(g)", "rev-vdW-DF2": 3.69, "r²SCAN+rVV10": 4.09, "optB88-vdW": 3.87, "RPBE": 5.13, "range": "1.44 eV, 34% of their mean size (0.40 eV without RPBE)", "signs": "agree"}, "in_rev-vdW-DF2": {"bonded": "C to 3 Ru; C to 1 Ru; C to 2 Ru (×2)", "bonds_to_the_slab_Å": {"C1–Ru(s)": [2.01, 2.01, 2.1], "C2–Ru(s)": [2.21], "C4–Ru(s)": [2.08, 2.18], "C5–Ru(s)": [2.07, 2.26]}, "own_bonds_Å": {"C1–C2": 1.45, "C2–H3": 1.1, "C2–C4": 1.42, "C4–C5": 1.39, "C5–H6": 1.09}, "bader_charge_e": -0.95, "bader_charges_e": {"C1": -0.49, "C2": -0.03, "H3": 0.08, "C4": -0.3, "C5": -0.29, "H6": 0.08}, "work_function_eV": {"clean": 5.3, "with_it": 4.86}, "d_band_centre_of_the_bonded_atoms_when_clean_eV": -1.46, "largest_move_of_a_slab_atom_Å": 0.13, "wavenumbers_cm-1": "217 253 278 382 433 458 485 531 612 709 802 923 996 1111 1222 1462 3032 3046", "poses_and_their_eV_above_it_on_the_structures_mesh": [["C to 3 Ru; C to 1 Ru; C to 2 Ru (×2)", 0.0], ["C to 3 Ru; C to 1 Ru; C to 2 Ru (×2)", 0.34]], "structure_Å": "C1 0.00 0.00 1.27; C2 0.28 1.12 2.14; H3 -0.36 1.42 2.97; C4 1.35 1.93 1.67; C5 2.11 3.09 1.73; H6 2.68 3.43 2.60; Ru(s) 1.40 -0.77 0.06; Ru(s) -0.08 1.70 0.04; Ru(s) -1.46 -0.73 0.10; Ru(s) 2.69 1.65 0.10; Ru(s) 1.35 4.04 0.07"}, "run_times": ["a search for a fragment's poses with the learned potential PET-MAD (70 atoms): 201 s on 16 vCPUs (AMD EPYC).", "relaxations with a learned potential, and not DFT (70 atoms): 12 s on one shared H100.", "rev-vdW-DF2 relaxation of a slab, 3 runs (64 to 70 atoms): 29 to 56 s each on 16 vCPUs (AMD EPYC).", "rev-vdW-DF2 single point on a slab, with a search for lower electronic states, 3 runs (64 to 70 atoms): 16 to 310 s each on 16 vCPUs (AMD EPYC).", "r²SCAN+rVV10 single point on a slab, with a search for lower electronic states, 2 runs (64 to 70 atoms): 122 to 130 s each on 16 vCPUs (AMD EPYC).", "optB88-vdW single point on a slab, with a search for lower electronic states, 2 runs (64 to 70 atoms): 32 to 44 s each on 16 vCPUs (AMD EPYC).", "RPBE single point on a slab, with a search for lower electronic states, 2 runs (64 to 70 atoms): 24 to 49 s each on 16 vCPUs (AMD EPYC).", "rev-vdW-DF2 force constants of an adsorbate by finite differences in the DFT code (70 atoms): 471 s on 16 vCPUs (AMD EPYC)."]}